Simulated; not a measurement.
{"formula": "Zn2CoTeO6", "space_group": "C2/c", "property": "phonon spectrum", "method": {"name": "harmonic phonons by finite displacements in r²SCAN+U", "program": "The DFT code for the forces and phonopy 4.13 for the interpolation, with our own scripts for the force constants and sums", "known_error": "In our tests of r²SCAN on magnetic insulators, mostly with a U, the highest optical frequency at Γ, without any longitudinal shift, was typically 1% from the measured one and at worst 35% (17 crystals), and the entropy, which lacks the spins' part, up to 22% too low (4)."}, "notes": ["The force constants are from frozen waves at 6 distinct wavevectors, on a superlattice that is at least 10 Å across.", "The LO–TO splitting is from Born charges and ε∞ found by perturbation theory with PBEsol+U, on the crystal as relaxed in PBEsol+U, with a U of 3.32 eV on Co, so the longitudinal modes and the highest frequency are less sure than the rest.", "The optical frequencies at Γ are without the shift of the longitudinal modes.", "The sums over the modes are given whether or not the crystal survives to each temperature, and leave out anharmonicity, thermal expansion and the spins' part.", "An instability between the calculated wavevectors could be missed, as could a weak one to a uniform strain.", "The Debye temperature is that of a Debye spectrum with the same mean frequency, and can lie far from the usual one, which rests on the sound waves.", "The dispersion's lines are in the reciprocal axes of the conventional cell, and run from Γ up to the wave that doubles the primitive cell. A point with * is interpolated, which is least sure for the lowest branches, and can make a real mode imaginary. At ζ = 0 the longitudinal modes have their shift for that direction.", "Wavevectors q are in the reciprocal axes of the conventional cell.", "The values leave out spin–orbit coupling.", "The remaining notes are on the crystal's structure and ground state.", "In our tests on oxides, the gap in r²SCAN with a U missed measured ones by 0.5 eV on average, and was about as often too wide as too narrow.", "r²SCAN+U can choose the wrong magnetic order, or give one to a crystal that really has none."], "caution": "The crystal's structure or ground state is in some doubt; see the notes after the results.", "structure": {"cell": {"a": 9.621, "b": 9.029, "c": 5.34, "beta": 97.7}, "sites": [["Zn", "8f", 0.1852, 0.0965, 0.301], ["Co", "4e", 0, 0.413, 0.25], ["Te", "4e", 0, 0.7626, 0.25], ["O", "8f", 0.1041, 0.251, 0.0804], ["O", "8f", 0.1093, 0.4014, 0.6266], ["O", "8f", 0.1265, 0.0939, 0.6408]], "relaxed_in": "r²SCAN+U (U = 2.3 eV on Co)", "starting_structure": "a calculated one from the Alexandria database"}, "values": {"has_imaginary_modes": false, "highest_frequency_cm-1": 754, "optical_frequencies_at_gamma_cm-1": [86, 101, 118, 122, 130, 135, 135, 149, 155, 157, 162, 167, 189, 195, 222, 225, 230, 237, 246, 249, 259, 271, 271, 281, 295, 320, 321, 340, 341, 344, 364, 408, 413, 430, 434, 439, 447, 455, 492, 500, 516, 522, 526, 541, 555, 583, 592, 607, 636, 642, 656, 675, 678, 708, 718, 721, 726], "highest_longitudinal_frequency_at_gamma_cm-1": 754, "frequencies_at_zone_boundary_cm-1": {"q = (1, 0, 0)": [58, 58, 88, 101, 109, 118, 126, 128, 137, 147, 152, 154, 158, 184, 190, 192, 193, 221, 222, 231, 232, 235, 236, 262, 269, 269, 279, 290, 315, 320, 334, 337, 338, 367, 410, 415, 439, 445, 451, 461, 470, 472, 492, 509, 515, 536, 565, 569, 574, 587, 610, 624, 640, 686, 690, 695, 712, 714, 735, 739], "q = (1/2, 1/2, 0)": [63, 68, 80, 88, 117, 120, 123, 129, 141, 143, 144, 152, 156, 173, 174, 182, 199, 207, 212, 214, 245, 247, 254, 263, 270, 281, 289, 293, 313, 322, 334, 341, 353, 355, 400, 420, 440, 449, 455, 460, 471, 478, 491, 520, 529, 535, 546, 553, 583, 610, 618, 632, 642, 673, 681, 692, 710, 722, 725, 744], "q = (0, 0, 1/2)": [85, 85, 95, 95, 112, 112, 119, 119, 138, 138, 152, 152, 160, 160, 168, 168, 190, 190, 209, 209, 242, 242, 258, 258, 274, 274, 287, 287, 325, 325, 348, 348, 353, 353, 407, 407, 449, 449, 452, 452, 477, 477, 517, 517, 541, 541, 547, 547, 587, 587, 619, 619, 656, 656, 682, 682, 723, 723, 735, 735], "q = (1/2, 1/2, 1/2)": [86, 88, 102, 106, 111, 115, 117, 120, 138, 140, 141, 154, 169, 169, 177, 182, 191, 193, 216, 218, 229, 237, 245, 251, 269, 280, 294, 296, 313, 319, 344, 345, 351, 358, 411, 413, 428, 449, 451, 458, 477, 479, 515, 518, 529, 538, 550, 554, 571, 599, 607, 625, 656, 664, 685, 692, 716, 723, 729, 736], "q = (1, 0, 1/2)": [95, 95, 100, 100, 122, 122, 127, 127, 132, 132, 144, 144, 169, 169, 178, 178, 198, 198, 218, 218, 236, 236, 258, 258, 274, 274, 282, 282, 312, 312, 348, 348, 357, 357, 410, 410, 430, 430, 456, 456, 475, 475, 510, 510, 539, 539, 555, 555, 581, 581, 607, 607, 670, 670, 694, 694, 717, 717, 730, 730]}, "dispersion_cm-1": {"(ζ, 0, 0)": {"ζ = 0": [0, 0, 0, 86, 109, 118, 122, 132, 135, 135, 149, 155, 157, 167, 189, 195, 198, 222, 225, 230, 237, 246, 249, 259, 271, 271, 281, 295, 320, 321, 341, 341, 344, 365, 408, 413, 434, 439, 441, 455, 471, 492, 500, 516, 522, 526, 541, 555, 592, 607, 636, 642, 651, 656, 675, 681, 708, 718, 726, 741], "ζ = 1/2*": [41, 42, 92, 96, 112, 116, 122, 123, 129, 142, 147, 152, 164, 170, 190, 191, 199, 222, 225, 231, 234, 241, 246, 260, 269, 270, 282, 294, 317, 321, 336, 338, 343, 365, 411, 413, 437, 442, 447, 459, 470, 483, 495, 512, 519, 534, 543, 562, 588, 602, 624, 630, 639, 682, 683, 686, 709, 718, 729, 743], "ζ = 1": [58, 58, 88, 101, 109, 118, 126, 128, 137, 147, 152, 154, 158, 184, 190, 192, 193, 221, 222, 231, 232, 235, 236, 262, 269, 269, 279, 290, 315, 320, 334, 337, 338, 367, 410, 415, 439, 445, 451, 461, 470, 472, 492, 509, 515, 536, 565, 569, 574, 587, 610, 624, 640, 686, 690, 695, 712, 714, 735, 739]}, "(0, ζ, 0)": {"ζ = 0": [0, 0, 0, 86, 101, 118, 122, 130, 135, 135, 149, 157, 157, 162, 167, 189, 195, 224, 225, 230, 237, 247, 249, 271, 271, 278, 281, 295, 320, 322, 340, 341, 344, 365, 412, 413, 430, 439, 447, 455, 485, 492, 516, 519, 522, 526, 555, 576, 583, 592, 607, 642, 643, 656, 678, 697, 708, 721, 726, 735], "ζ = 1/2*": [46, 62, 81, 106, 107, 112, 117, 124, 133, 143, 148, 153, 157, 174, 179, 181, 205, 205, 213, 214, 244, 246, 254, 264, 271, 281, 288, 293, 317, 320, 326, 349, 349, 355, 400, 425, 433, 450, 450, 468, 469, 478, 495, 517, 529, 535, 549, 577, 577, 588, 608, 632, 643, 673, 685, 696, 709, 722, 728, 738], "ζ = 1": [58, 58, 88, 101, 109, 118, 126, 128, 137, 147, 152, 154, 158, 184, 190, 192, 193, 221, 222, 231, 232, 235, 236, 262, 269, 269, 279, 290, 315, 320, 334, 337, 338, 367, 410, 415, 439, 445, 451, 461, 470, 472, 492, 509, 515, 536, 565, 569, 574, 587, 610, 624, 640, 686, 690, 695, 712, 714, 735, 739]}, "(0, 0, ζ)": {"ζ = 0": [0, 0, 0, 86, 101, 118, 122, 135, 135, 135, 149, 155, 157, 162, 167, 189, 195, 222, 225, 230, 237, 246, 253, 259, 271, 271, 290, 295, 320, 321, 341, 344, 348, 365, 408, 413, 433, 434, 439, 455, 492, 500, 504, 522, 526, 541, 544, 555, 587, 592, 607, 636, 642, 656, 675, 696, 708, 718, 726, 749], "ζ = 1/4*": [44, 54, 91, 92, 108, 119, 119, 128, 129, 134, 141, 155, 158, 165, 168, 177, 182, 209, 213, 227, 242, 242, 258, 264, 271, 276, 288, 293, 315, 323, 342, 349, 354, 358, 406, 412, 439, 440, 447, 454, 477, 492, 515, 522, 529, 543, 546, 551, 587, 589, 610, 627, 651, 655, 679, 692, 710, 724, 726, 746], "ζ = 1/2": [85, 85, 95, 95, 112, 112, 119, 119, 138, 138, 152, 152, 160, 160, 168, 168, 190, 190, 209, 209, 242, 242, 258, 258, 274, 274, 287, 287, 325, 325, 348, 348, 353, 353, 407, 407, 449, 449, 452, 452, 477, 477, 517, 517, 541, 541, 547, 547, 587, 587, 619, 619, 656, 656, 682, 682, 723, 723, 735, 735]}}, "density_of_states": {"bin_width_cm-1": 40, "percent_of_modes": [0, 2, 8, 11, 8, 6, 8, 6, 8, 0, 5, 7, 4, 6, 3, 4, 3, 5, 5]}, "mean_frequency_cm-1": 364, "mean_frequency_by_element_cm-1": {"Zn": 189, "Co": 209, "Te": 257, "O": 465}, "debye_temperature_of_the_mean_frequency_K": 697, "widest_gap_cm-1": 33, "branch_groups": [{"branches": 28, "range_cm-1": [0, 296], "kinetic_energy_percent": {"Zn": 39, "O": 27, "Co": 19, "Te": 15}}, {"branches": 6, "range_cm-1": [308, 367], "kinetic_energy_percent": {"O": 73, "Te": 11}}, {"branches": 26, "range_cm-1": [400, 754], "kinetic_energy_percent": {"O": 93}}], "zero_point_energy_meV_per_atom": 67.6, "vibrational_free_energy_meV_per_atom": {"50 K": 67, "100 K": 66, "200 K": 57, "298 K": 41, "600 K": -44, "1000 K": -213}, "vibrational_entropy_J_per_K_mol_atoms": {"50 K": 1.1, "100 K": 4.7, "200 K": 12.4, "298 K": 19.2, "600 K": 34.1, "1000 K": 46.2}, "isochoric_heat_capacity_J_per_K_mol_atoms": {"50 K": 2.8, "100 K": 7.7, "200 K": 14.9, "298 K": 18.9, "600 K": 23.1, "1000 K": 24.2}, "isochoric_specific_heat_at_298_K_J_per_g_K": 0.457, "mean_on_site_force_constant_N_per_m": {"Zn": 177, "Co": 182, "Te": 713, "O": 234}, "rms_displacement_along_one_axis_at_298_K_Å": {"Zn": 0.08, "Co": 0.077, "Te": 0.059, "O": 0.081}, "rms_displacement_along_one_axis_at_0_K_Å": {"Zn": 0.041, "Co": 0.041, "Te": 0.028, "O": 0.054}, "rms_displacement_by_axis_at_298_K_Å": {"Zn": {"a": 0.081, "b": 0.081, "c": 0.079}, "Co": {"a": 0.095, "b": 0.067, "c": 0.064}, "Te": {"a": 0.063, "b": 0.057, "c": 0.055}, "O": {"a": 0.087, "b": 0.08, "c": 0.076}}}, "ground_state": {"method": "r²SCAN+U", "program": "dft", "energy_above_hull_meV_per_atom": 0, "magnetic_order": "antiferromagnetic", "kind_of_order_is_decided_in_this_method": false}, "notes_on_the_results": {"notes": ["The zone's boundary is listed only where a wave doubles the cell. The softest mode there has 32% of its kinetic energy on Te, 29% on Zn, 22% on O and 16% on Co, and moves the atoms mostly along b.", "The forces are those of its calculated antiferromagnetic order at 0 K.", "The remaining notes are on the crystal's structure and ground state.", "The magnetic order is undecided, since the lowest states are too close to rank with confidence."]}, "run_times": {"this_property": ["r²SCAN+U single point, 139 runs (spin-polarised): from 46 s (40 atoms, 64 k-points) to 3.4 min (80 atoms, 32 k-points) on 16 vCPUs, summing to 4.3 h.", "PBEsol+U single point, 4 runs (40 atoms, spin-polarised): from 9 s (24 k-points) to 30 s (96 k-points) on 16 vCPUs (AMD EPYC), summing to 84 s.", "PBEsol+U search for the lowest filling of the orbitals (40 atoms, 6 k-points, spin-polarised, light settings): 3.5 min on 4 vCPUs (AMD EPYC).", "PBEsol+U relaxation, 2 runs (40 atoms, spin-polarised): 18 s (24 k-points, 6 steps) and 26 s (54 k-points, 2 steps) on 16 vCPUs (AMD EPYC).", "PBEsol+U single point with band energies, 2 runs (40 atoms, 90 k-points, spin-polarised): 26 s (bands at 5 k-points) and 77 s (bands at 120 k-points) on 16 vCPUs (AMD EPYC).", "PBEsol+U DFPT permittivity and Born charges with their ground state (40 atoms, 54 k-points, 360-point k-mesh for the field's response in a reduced basis, spin-polarised): 28 min on 32 vCPUs (Intel Xeon).", "phonopy, phonon spectrum and thermal properties from given force constants (20 atoms): 7 s on 4 vCPUs (AMD EPYC).", "phonopy, phonon density of states from given force constants (20 atoms): 4 s on 4 vCPUs (AMD EPYC).", "phonopy, phonon dispersion from given force constants (20 atoms): 2 s on 4 vCPUs (AMD EPYC).", "Together these used 86 vCPU-hours."]}}